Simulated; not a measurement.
{"formula": "Sr6In3Al", "space_group": "P2_1/m", "property": "orbital make-up of the electronic states", "method": {"name": "r²SCAN, with Löwdin's projections of the states", "program": "our DFT code", "known_error": "In our tests on 61 crystals, our DFT code and VASP agreed within 0.05 eV on a centre and 1 point on a share nine times in ten, but another choice of orbitals often changes a share by 10 to 60% of itself, and typically moves a centre by 0.1 eV, or by 0.3 for an early metal's d and 0.7 for a metal's p."}, "notes": ["Our DFT code projects the states on free atoms' orbitals, made orthogonal by Löwdin's method, and our own script averages over energy, so counts and shares are approximate.", "A shell's centre is the mean energy of the middle 80% of its filled states, over all its element's atoms, and its marks are the means around their 10% and 90% points. Its count includes its share of the bonds, so a formally empty shell has one too.", "Energies are from the Fermi level, and states are counted down to −17 eV. A shell may have gaps between its marks, so its centre is a mean and needn't be a level. Weight in a distant band can pull a mark far out, and the centre too.", "Densities of states are of both spins, and are converged to about 5%, except beside narrow peaks and in dips. Those at the Fermi level are averaged over about 0.1 eV, so beside a steep edge they take in its tail.", "The rest of the states lies in shells that aren't named, such as most elements' outer s, or in no orbital, as between the atoms. Most metals' empty p shells aren't projected on, so their neighbours' counts and shares take in part of that weight.", "The empty d shell of Sr is projected on for the shares, and not for the counts.", "The d shell of Sr is wide enough to take in part of the neighbours' states, so its weight at the Fermi level can be too high.", "These states are calculated without spin–orbit coupling, which would split In 5p."], "structure": {"cell": {"a": 10.17, "b": 5.76, "c": 13.106, "beta": 111.5}, "sites": [["Sr", "2e", 0.0204, 0.25, 0.4129], ["Sr", "2e", 0.2623, 0.25, 0.9987], ["Sr", "2e", 0.3763, 0.25, 0.3488], ["Sr", "2e", 0.3741, 0.25, 0.6343], ["Sr", "2e", 0.6497, 0.25, 0.1718], ["Sr", "2e", 0.8438, 0.25, 0.8355], ["In", "2e", 0.0901, 0.25, 0.7195], ["In", "2e", 0.7415, 0.25, 0.5354], ["In", "2e", 0.9622, 0.25, 0.1298], ["Al", "2e", 0.5553, 0.25, 0.8915]], "relaxed_in": "r²SCAN", "starting_structure": "a calculated one from the Alexandria database"}, "values": {"filled_shells": {"In 5s": {"electrons_per_atom": 1.6, "centre_eV": -5.13, "lower_mark_eV": -6.3, "upper_mark_eV": -3.0}, "In 5p": {"electrons_per_atom": 3.0, "centre_eV": -1.17, "lower_mark_eV": -3.0, "upper_mark_eV": -0.4}, "Al 3p": {"electrons_per_atom": 3.2, "centre_eV": -0.93, "lower_mark_eV": -2.0, "upper_mark_eV": -0.2}}, "states_at_the_fermi_level_per_eV_per_atom": 0.3, "mean_states_per_eV_per_atom_in_ranges_from_the_fermi_level": {"−1.5 to 0 eV": 0.76, "−0.3 to 0 eV": 0.54, "0 to 0.3 eV": 0.49, "0 to 1.5 eV": 0.69}, "shares_at_the_fermi_level_percent": {"Sr 4d": 48, "In 5p": 23, "Al 3p": 21, "In 5s": 1, "the rest": 7}, "states_at_the_fermi_level_per_eV_per_atom_of_its_element": {"Sr 4d": 0.24, "In 5s": 0.014, "In 5p": 0.23, "Al 3p": 0.64}}, "ground_state": {"method": "r²SCAN", "program": "our DFT code", "energy_above_hull_meV_per_atom": 68, "magnetic_order": "none"}, "notes_on_the_results": {"notes": ["Within 1.5 eV of the Fermi level the density of states, per eV and atom and averaged over about 0.1 eV, is highest (1.00) at +1.15 eV. Within 1.5 eV of the Fermi level it is lowest (0.30) at the Fermi level."]}, "run_times": {"this_property": ["Our DFT code, r²SCAN single point with density of states, 2 runs (20 atoms, 72 k-points, 504-point k-mesh for the density of states): 3.2 to 5.5 min each on 16 vCPUs (Intel Xeon).", "Of these, the runs added for the analysis of the shells (methods run: r²SCAN) used 89 vCPU-minutes.", "Of these, the runs added for the analysis of the Fermi level (methods run: r²SCAN) used 51 vCPU-minutes.", "A calculation may also rest on runs that weren't added for it."]}}